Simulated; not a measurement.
{"formula": "TaIrSi", "space_group": "Pnma", "property": "surface energy and work function", "of": {"face": "(0 0 1)", "termination": "Ta, with Si at 0.34 Å beneath it as cut"}, "method": {"name": "r²SCAN on a slab", "program": "dft", "known_error": "In our r²SCAN tests, work functions were 0.2 eV too low on average and up to 0.7 (37 faces of 16 crystals), and five elements' mean surface energies within 21% of measurement; compounds' are untested."}, "notes": ["The surface stress is rough: in our test on one face of a metal, it went from 0.8 to 1.9 N/m with the mesh and the thickness.", "The cut breaks 24.8 Ta–Ir (2.90 to 2.97 Å), 16.5 Ta–Si (2.75 Å), 8.3 Ir–Si (2.39 Å) and 8.3 Ta–Ta (3.40 Å) bonds per nm², for the two new faces together.", "The slab is bare and stoichiometric. A learned potential (PET-OMat) chose its cut and starting positions, from which r²SCAN relaxed it. A reconstruction may have been missed, and no other thickness was tried.", "The values leave out spin–orbit coupling."], "structure": {"cell": {"a": 6.401, "b": 3.78, "c": 7.275}, "sites": [["Ta", "4c", 0.024, 0.25, 0.1714], ["Ir", "4c", 0.145, 0.25, 0.5654], ["Si", "4c", 0.2686, 0.25, 0.8758]], "relaxed_in": "r²SCAN", "starting_structure": "a measured one from the Crystallography Open Database", "slab": {"atoms": 24, "thickness_A": 14.6, "surface_cell": {"a": 3.78, "b": 6.4, "gamma": 90.0}}}, "values": {"surface_energy_J_per_m2": 3.09, "work_function_eV": 4.52, "tensile_surface_stress_averaged_over_directions_N_per_m": 4.0, "outer_atoms_move_out_from_slab_middle_A": {"Ta": -0.18}}, "ground_state": {"method": "r²SCAN", "program": "dft", "energy_above_hull_meV_per_atom": 0, "magnetic_order": "none"}, "notes_on_the_results": {"notes": ["Another cut of this face gives 2.95 J/m²."]}, "run_times": {"this_property": ["The learned potential PET-OMat, first guess at the structure, which DFT may not use (12 atoms): 7 s on 4 vCPUs (Intel Xeon).", "The learned potential PET-OMat, screening and relaxations of candidate slabs, 3 runs (at most 112 atoms): from 38 s (1 face) to 5.6 min (13 faces) on 16 vCPUs, summing to 7.0 min.", "r²SCAN relaxation in a fixed cell, 5 runs (cell with vacuum): from 22 s (24 atoms, 60 k-points, 5 steps) to 2.2 min (48 atoms, 30 k-points, 8 steps) on 16 vCPUs (AMD EPYC), summing to 5.2 min.", "r²SCAN single point, 9 runs: from 14 s (12 atoms, 1,215 k-points) to 96 s (48 atoms, 60 k-points, cell with vacuum) on 16 vCPUs (AMD EPYC), summing to 6.0 min.", "Together these used 4.9 vCPU-hours.", "These runs were for 5 cuts of its faces together."]}}